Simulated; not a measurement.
{"material": "amorphous Al₀.₈P₀.₂O₁.₇ on Si", "family": "amorphous insulators on silicon, germanium and other cubic channels", "design": {"channel": "Si", "host": "Al", "guest": "P", "share": 0.2, "nitrogen": 0}, "what": "one periodic stack of amorphous Al₀.₈P₀.₂O₁.₇ and Si(001), with two interfaces", "formula": "Al40O101P10Si88", "method": "A stack is periodic, with two abrupt interfaces on Si(001), and has no native oxide, interlayer, hydrogen or fixed charge. The insulator has just enough extra anions to take the electrons of the faces' cut bonds. The insulator was melted and quenched between the faces by the learned potential PET-MAD, with every mass set to 25 u, under restraints that keep the channel whole, its back bonds free of anions, the anions apart and the film unpolarised. Then r²SCAN relaxed it for up to about eight steps at one k-point, with the channel's inner planes held, and lined up the two sides by the potentials at their atoms. The insulator's edges are medians over 6 cells of the glass alone, which PET-MAD quenched and r²SCAN relaxed. They are from PBE0 with 1/ε∞ of exact exchange, in one snapshot of PET-MAD's zero-point and 300 K vibrations. The channel's edges are HSE06's at r²SCAN's lattice, with the valence edge raised as spin–orbit coupling raises r²SCAN's. The code is our DFT code, but for the channel's lattice and spin–orbit shift and the glass's ε∞, which are VASP's.", "check_against_measurements": {"summary": "This method failed its check, against internal photoemission from one group on 12 channels and photoemission from seven groups on silicon. Between channels, a change in the insulator's conduction edge over the channel's valence edge was 0.68 eV off (root mean square), where 0.5 was allowed and predicting no change gives 0.70. A change of insulator was 0.69 eV off for electrons, against 0.64, and 0.87 for holes, against 0.92. Without silica, both were about twice as far off as predicting no change. Against internal photoemission, the conduction edges of insulators other than silica lay 0.5 eV too low on silicon, on average, and 0.5 eV too high on germanium. Barriers for holes were 0.7 eV too high on average, and Al₂O₃'s and HfO₂'s on silicon 0.9 to 2.3 eV too high. Nine of the alloy channels weren't compared, SiGe among them. The channel's gap, which the barrier for electrons subtracts, is unchecked, as are the density, the permittivity and the bonds.", "properties": {}}, "caveats": ["The potential feels no long-range field, and it sets where the ions near the interface end up, and so the interface's dipole. Melting eight pairs again in r²SCAN moved their mean barriers by up to 0.7 eV, and the standard errors leave that out.", "A stack has a gap if r²SCAN gives it over 0.3 eV at its one k-point. The others are averaged in, and the mean is unsound if they are the majority.", "By our own rule, a cell is partly crystallised if its cations' strongest Bragg peak is over half a perfect crystal's. Glassy ones have 0.15 to 0.4 of it, and some lie between.", "The hybrid's gaps of these glasses can miss those of real films by about 2 eV either way. Silica's is 9.9 eV against a measured 8.9 (Afanas'ev and Stesmans, 2000)."], "why_null": "On silicon, melts by this potential put the conduction edges of Al₂O₃, AlN and ZrO₂ 0.9 to 1.7 eV below those from internal photoemission, so such melts' barriers are left null where the cations are mostly Al or mostly Zr.", "against_photoemission": "This very pair wasn't compared. In the check's Al₂O₃ on Si, the insulator's conduction edge over the channel's valence edge is 1.37 eV below the median of 4 series of measurements (whose values span 0.6 eV), and the barrier for holes is 1.87 eV above the median of 6 series of measurements (whose values span 1.0 eV). This design may miss by another amount.", "this_stack": {"electron_barrier_ev": null, "hole_barrier_ev": null, "r2scan_gap_at_one_k_point_ev": 0.8}, "mean_of_all_stacks": {"electron_barrier_ev": null, "hole_barrier_ev": null, "percent_with_a_gap": 30.0}, "partly_crystallised": false, "strongest_bragg_peak_of_the_cations": 0.227, "mean_atom_of_the_channel_faces": {"bonds_to_insulator_anions": 1.938, "bonds_to_insulator_cations": 0.062, "bonds_along_the_face": 0.0, "share_with_under_four_bonds": 0.062}, "largest_force_left_ev_angstrom": 0.074, "quench_ps": 13.8, "structure_from_learned_potential": {"lattice_angstrom": [[10.88, 0.0, 0.0], [0.0, 10.88, 0.0], [0.0, 0.0, 34.436]], "sites_fractional": [["Si", 0.9944, 0.9791, 0.3792], ["Si", 0.3046, 0.3014, 0.4021], ["Si", 0.9813, 0.4741, 0.4013], ["Si", 0.2593, 0.7757, 0.3951], ["Si", 0.4785, 0.9659, 0.3955], ["Si", 0.7676, 0.2714, 0.4002], ["Si", 0.5078, 0.5083, 0.3832], ["Si", 0.7049, 0.7081, 0.3985], ["Si", 0.1311, 0.3749, 0.3618], ["Si", 0.3823, 0.1308, 0.3613], ["Si", 0.1424, 0.8754, 0.3476], ["Si", 0.3669, 0.6348, 0.3533], ["Si", 0.6385, 0.3714, 0.353], ["Si", 0.8692, 0.1324, 0.3563], ["Si", 0.619, 0.8612, 0.356], ["Si", 0.8724, 0.6196, 0.3607], ["Si", 0.0058, 0.2516, 0.3181], ["Si", 0.2617, 0.0149, 0.315], ["Si", 0.9954, 0.7455, 0.3172], ["Si", 0.2453, 0.4989, 0.3171], ["Si", 0.5028, 0.2481, 0.3169], ["Si", 0.7462, 0.9954, 0.3178], ["Si", 0.4974, 0.7495, 0.3138], ["Si", 0.7574, 0.5034, 0.3154], ["Si", 0.125, 0.125, 0.2764], ["Si", 0.375, 0.375, 0.2764], ["Si", 0.125, 0.625, 0.2764], ["Si", 0.375, 0.875, 0.2764], ["Si", 0.625, 0.125, 0.2764], ["Si", 0.875, 0.375, 0.2764], ["Si", 0.625, 0.625, 0.2764], ["Si", 0.875, 0.875, 0.2764], ["Si", 0.0, 0.0, 0.2369], ["Si", 0.25, 0.25, 0.2369], ["Si", 0.0, 0.5, 0.2369], ["Si", 0.25, 0.75, 0.2369], ["Si", 0.5, 0.0, 0.2369], ["Si", 0.75, 0.25, 0.2369], ["Si", 0.5, 0.5, 0.2369], ["Si", 0.75, 0.75, 0.2369], ["Si", 0.125, 0.375, 0.1975], ["Si", 0.375, 0.125, 0.1975], ["Si", 0.125, 0.875, 0.1975], ["Si", 0.375, 0.625, 0.1975], ["Si", 0.625, 0.375, 0.1975], ["Si", 0.875, 0.125, 0.1975], ["Si", 0.625, 0.875, 0.1975], ["Si", 0.875, 0.625, 0.1975], ["Si", 0.0, 0.25, 0.158], ["Si", 0.25, 0.0, 0.158], ["Si", 0.0, 0.75, 0.158], ["Si", 0.25, 0.5, 0.158], ["Si", 0.5, 0.25, 0.158], ["Si", 0.75, 0.0, 0.158], ["Si", 0.5, 0.75, 0.158], ["Si", 0.75, 0.5, 0.158], ["Si", 0.125, 0.125, 0.1185], ["Si", 0.375, 0.375, 0.1185], ["Si", 0.125, 0.625, 0.1185], ["Si", 0.375, 0.875, 0.1185], ["Si", 0.625, 0.125, 0.1185], ["Si", 0.875, 0.375, 0.1185], ["Si", 0.625, 0.625, 0.1185], ["Si", 0.875, 0.875, 0.1185], ["Si", 0.998, 0.0026, 0.0782], ["Si", 0.2492, 0.2551, 0.0799], ["Si", 0.9976, 0.4991, 0.0799], ["Si", 0.2563, 0.7477, 0.0781], ["Si", 0.5024, 0.9956, 0.0801], ["Si", 0.7508, 0.2538, 0.077], ["Si", 0.499, 0.4966, 0.0763], ["Si", 0.7519, 0.7504, 0.0806], ["Si", 0.1257, 0.3821, 0.0401], ["Si", 0.3772, 0.1252, 0.044], ["Si", 0.1293, 0.8763, 0.0412], ["Si", 0.3747, 0.6211, 0.035], ["Si", 0.6301, 0.3783, 0.0347], ["Si", 0.8792, 0.1323, 0.0363], ["Si", 0.6267, 0.8683, 0.0407], ["Si", 0.8736, 0.6261, 0.042], ["Si", 0.0305, 0.2415, 0.9983], ["Si", 0.2315, 0.027, 0.0047], ["Si", 0.0156, 0.7362, 0.0051], ["Si", 0.2158, 0.5252, 0.9964], ["Si", 0.518, 0.221, 0.0028], ["Si", 0.7331, 0.0117, 0.0034], ["Si", 0.5225, 0.7318, 0.9986], ["Si", 0.7378, 0.5332, 0.9975], ["Al", 0.8845, 0.8331, 0.4535], ["Al", 0.5664, 0.5044, 0.5122], ["O", 0.4353, 0.6132, 0.7589], ["Al", 0.7489, 0.1461, 0.8454], ["O", 0.4546, 0.9517, 0.688], ["O", 0.6059, 0.3629, 0.5382], ["O", 0.5018, 0.3729, 0.6008], ["O", 0.3358, 0.8455, 0.6341], ["Al", 0.3034, 0.6638, 0.5386], ["Al", 0.3723, 0.4084, 0.5624], ["Al", 0.3589, 0.1404, 0.937], ["O", 0.7061, 0.1807, 0.7328], ["O", 0.7762, 0.25, 0.955], ["O", 0.982, 0.3576, 0.8276], ["O", 0.9997, 0.1251, 0.775], ["O", 0.9214, 0.4122, 0.6129], ["O", 0.339, 0.3113, 0.5226], ["O", 0.4803, 0.1917, 0.4807], ["Al", 0.9964, 0.1999, 0.8174], ["Al", 0.4045, 0.4872, 0.6334], ["P", 0.9305, 0.4306, 0.8619], ["O", 0.789, 0.6555, 0.6353], ["P", 0.7832, 0.9671, 0.5155], ["Al", 0.2949, 0.7682, 0.849], ["O", 0.4411, 0.9912, 0.8327], ["O", 0.7078, 0.2133, 0.4381], ["P", 0.4025, 0.3067, 0.4826], ["Al", 0.9032, 0.9038, 0.935], ["O", 0.2202, 0.6325, 0.4977], ["P", 0.7153, 0.7767, 0.8802], ["Al", 0.6199, 0.2401, 0.7723], ["Al", 0.8588, 0.2719, 0.6188], ["O", 0.4899, 0.6206, 0.6258], ["Al", 0.4503, 0.7698, 0.6057], ["Al", 0.5016, 0.4941, 0.786], ["O", 0.0779, 0.8854, 0.757], ["O", 0.6199, 0.5418, 0.8189], ["O", 0.8758, 0.3696, 0.4112], ["Al", 0.1124, 0.7797, 0.7182], ["O", 0.4931, 0.1401, 0.7773], ["O", 0.8226, 0.9042, 0.7629], ["P", 0.3178, 0.4993, 0.8532], ["Al", 0.8913, 0.7657, 0.654], ["O", 0.9446, 0.811, 0.9726], ["O", 0.8346, 0.8064, 0.8999], ["Al", 0.7706, 0.6109, 0.8116], ["Al", 0.8645, 0.3637, 0.9363], ["O", 0.7999, 0.6491, 0.7654], ["O", 0.5836, 0.2755, 0.6797], ["O", 0.8403, 0.0338, 0.5503], ["O", 0.2997, 0.0038, 0.9621], ["O", 0.0402, 0.5205, 0.4409], ["O", 0.3062, 0.8194, 0.8953], ["O", 0.7406, 0.7675, 0.8344], ["Al", 0.5486, 0.4237, 0.702], ["O", 0.4815, 0.4212, 0.4749], ["O", 0.7734, 0.9887, 0.9562], ["O", 0.615, 0.8696, 0.8891], ["Al", 0.25, 0.2336, 0.8633], ["O", 0.3952, 0.7736, 0.5597], ["O", 0.4573, 0.7168, 0.8369], ["O", 0.2372, 0.612, 0.85], ["O", 0.1584, 0.674, 0.569], ["O", 0.2275, 0.8813, 0.6967], ["O", 0.235, 0.4583, 0.9551], ["P", 0.397, 0.0959, 0.8063], ["Al", 0.1489, 0.3718, 0.923], ["O", 0.813, 0.2315, 0.6695], ["P", 0.0383, 0.7244, 0.5816], ["O", 0.287, 0.4517, 0.6021], ["O", 0.1341, 0.1346, 0.9923], ["O", 0.0174, 0.8602, 0.5704], ["O", 0.6004, 0.6004, 0.4085], ["O", 0.6153, 0.105, 0.9871], ["Al", 0.697, 0.1297, 0.9386], ["O", 0.7485, 0.7647, 0.4391], ["O", 0.8657, 0.9125, 0.6327], ["O", 0.951, 0.8907, 0.4124], ["O", 0.0078, 0.9968, 0.9141], ["O", 0.0177, 0.7074, 0.6253], ["O", 0.9186, 0.6465, 0.5634], ["Al", 0.6062, 0.9088, 0.6737], ["O", 0.4672, 0.8068, 0.9629], ["O", 0.4275, 0.542, 0.5391], ["O", 0.6876, 0.0562, 0.6715], ["O", 0.6302, 0.6336, 0.9858], ["O", 0.9525, 0.7585, 0.702], ["O", 0.7078, 0.2583, 0.8127], ["Al", 0.9566, 0.9978, 0.7495], ["O", 0.9451, 0.0232, 0.7013], ["O", 0.1161, 0.6363, 0.989], ["O", 0.7021, 0.5857, 0.5099], ["O", 0.6362, 0.5399, 0.6859], ["Al", 0.4465, 0.7577, 0.786], ["O", 0.7108, 0.2651, 0.5965], ["O", 0.6606, 0.128, 0.8897], ["O", 0.5544, 0.382, 0.7532], ["O", 0.3726, 0.4534, 0.8148], ["P", 0.6907, 0.1914, 0.6891], ["O", 0.7107, 0.7963, 0.6927], ["P", 0.3519, 0.8566, 0.678], ["O", 0.5741, 0.8367, 0.7724], ["O", 0.9522, 0.7164, 0.4833], ["O", 0.4499, 0.2442, 0.9618], ["Al", 0.9235, 0.9801, 0.5892], ["O", 0.9303, 0.1242, 0.6163], ["O", 0.1205, 0.1598, 0.8492], ["Al", 0.8145, 0.766, 0.7324], ["Al", 0.6995, 0.8916, 0.7963], ["Al", 0.1028, 0.6469, 0.4657], ["Al", 0.8458, 0.5453, 0.6025], ["O", 0.4275, 0.5142, 0.8816], ["Al", 0.6104, 0.1149, 0.4637], ["Al", 0.5429, 0.6049, 0.8607], ["O", 0.762, 0.8315, 0.5268], ["O", 0.2414, 0.2245, 0.9146], ["Al", 0.8716, 0.053, 0.6605], ["O", 0.6752, 0.0102, 0.8289], ["O", 0.3765, 0.2043, 0.8353], ["Al", 0.6331, 0.664, 0.6538], ["O", 0.6959, 0.4948, 0.5894], ["O", 0.8776, 0.5498, 0.8453], ["O", 0.8726, 0.9681, 0.481], ["O", 0.8189, 0.4953, 0.9606], ["O", 0.409, 0.4082, 0.4007], ["O", 0.1897, 0.6426, 0.7232], ["Al", 0.1832, 0.9264, 0.7933], ["O", 0.4486, 0.0338, 0.9099], ["O", 0.1213, 0.9115, 0.8397], ["Al", 0.3826, 0.8928, 0.9304], ["O", 0.2951, 0.8094, 0.7973], ["O", 0.8321, 0.3567, 0.8847], ["O", 0.0177, 0.3103, 0.9544], ["O", 0.5867, 0.8203, 0.6316], ["O", 0.5549, 0.0061, 0.4325], ["O", 0.1656, 0.736, 0.4278], ["O", 0.2788, 0.059, 0.786], ["O", 0.9034, 0.1057, 0.8482], ["O", 0.0264, 0.452, 0.895], ["P", 0.6337, 0.372, 0.5814], ["Al", 0.0408, 0.0212, 0.8665], ["Al", 0.8244, 0.6824, 0.517], ["O", 0.6641, 0.6499, 0.8909], ["Al", 0.3397, 0.6061, 0.7155], ["O", 0.3957, 0.4727, 0.6866], ["O", 0.3658, 0.8734, 0.4088], ["O", 0.6678, 0.0373, 0.5047], ["Al", 0.5578, 0.0091, 0.8693], ["O", 0.2975, 0.2897, 0.4508], ["O", 0.2356, 0.3947, 0.8694], ["O", 0.4084, 0.7349, 0.6935]]}, "structure_after_r2scan": {"lattice_angstrom": [[10.88, 0.0, 0.0], [0.0, 10.88, 0.0], [0.0, 0.0, 34.436]], "sites_fractional": [["Si", 0.9909, 0.9809, 0.3787], ["Si", 0.3042, 0.3028, 0.4004], ["Si", 0.9785, 0.473, 0.4003], ["Si", 0.2557, 0.7765, 0.3935], ["Si", 0.4748, 0.9659, 0.3939], ["Si", 0.7642, 0.2718, 0.3993], ["Si", 0.5067, 0.5108, 0.3828], ["Si", 0.7044, 0.7095, 0.3975], ["Si", 0.1298, 0.3755, 0.3616], ["Si", 0.3815, 0.1325, 0.3608], ["Si", 0.1384, 0.8771, 0.3469], ["Si", 0.3653, 0.6354, 0.3531], ["Si", 0.6363, 0.3732, 0.3529], ["Si", 0.8662, 0.134, 0.356], ["Si", 0.6176, 0.8618, 0.3557], ["Si", 0.8712, 0.6198, 0.3607], ["Si", 0.0056, 0.2516, 0.3177], ["Si", 0.2613, 0.0152, 0.3146], ["Si", 0.9936, 0.7446, 0.3167], ["Si", 0.2454, 0.4988, 0.3168], ["Si", 0.5029, 0.2489, 0.3165], ["Si", 0.7455, 0.9946, 0.3174], ["Si", 0.4966, 0.749, 0.3136], ["Si", 0.7569, 0.5031, 0.3153], ["Si", 0.125, 0.125, 0.2764], ["Si", 0.375, 0.375, 0.2764], ["Si", 0.125, 0.625, 0.2764], ["Si", 0.375, 0.875, 0.2764], ["Si", 0.625, 0.125, 0.2764], ["Si", 0.875, 0.375, 0.2764], ["Si", 0.625, 0.625, 0.2764], ["Si", 0.875, 0.875, 0.2764], ["Si", 0.0, 0.0, 0.2369], ["Si", 0.25, 0.25, 0.2369], ["Si", 0.0, 0.5, 0.2369], ["Si", 0.25, 0.75, 0.2369], ["Si", 0.5, 0.0, 0.2369], ["Si", 0.75, 0.25, 0.2369], ["Si", 0.5, 0.5, 0.2369], ["Si", 0.75, 0.75, 0.2369], ["Si", 0.125, 0.375, 0.1975], ["Si", 0.375, 0.125, 0.1975], ["Si", 0.125, 0.875, 0.1975], ["Si", 0.375, 0.625, 0.1975], ["Si", 0.625, 0.375, 0.1975], ["Si", 0.875, 0.125, 0.1975], ["Si", 0.625, 0.875, 0.1975], ["Si", 0.875, 0.625, 0.1975], ["Si", 0.0, 0.25, 0.158], ["Si", 0.25, 0.0, 0.158], ["Si", 0.0, 0.75, 0.158], ["Si", 0.25, 0.5, 0.158], ["Si", 0.5, 0.25, 0.158], ["Si", 0.75, 0.0, 0.158], ["Si", 0.5, 0.75, 0.158], ["Si", 0.75, 0.5, 0.158], ["Si", 0.125, 0.125, 0.1185], ["Si", 0.375, 0.375, 0.1185], ["Si", 0.125, 0.625, 0.1185], ["Si", 0.375, 0.875, 0.1185], ["Si", 0.625, 0.125, 0.1185], ["Si", 0.875, 0.375, 0.1185], ["Si", 0.625, 0.625, 0.1185], ["Si", 0.875, 0.875, 0.1185], ["Si", 0.9974, 0.0025, 0.0783], ["Si", 0.2481, 0.255, 0.08], ["Si", 0.9966, 0.4993, 0.08], ["Si", 0.2549, 0.7476, 0.0779], ["Si", 0.5014, 0.996, 0.0802], ["Si", 0.7492, 0.2537, 0.077], ["Si", 0.4978, 0.4967, 0.0763], ["Si", 0.751, 0.7503, 0.0806], ["Si", 0.123, 0.3804, 0.0401], ["Si", 0.3731, 0.1232, 0.044], ["Si", 0.1247, 0.8736, 0.0408], ["Si", 0.3713, 0.6194, 0.0347], ["Si", 0.6262, 0.3764, 0.0344], ["Si", 0.8754, 0.1298, 0.0363], ["Si", 0.6217, 0.8649, 0.0407], ["Si", 0.8704, 0.6236, 0.042], ["Si", 0.027, 0.2386, 0.9991], ["Si", 0.2263, 0.025, 0.0053], ["Si", 0.0115, 0.7322, 0.0049], ["Si", 0.2116, 0.5225, 0.9963], ["Si", 0.5118, 0.2195, 0.0025], ["Si", 0.7272, 0.0092, 0.0042], ["Si", 0.5186, 0.7293, 0.9983], ["Si", 0.7333, 0.5319, 0.9977], ["Al", 0.8856, 0.8342, 0.4536], ["Al", 0.5631, 0.5014, 0.5107], ["O", 0.4254, 0.6106, 0.7588], ["Al", 0.7362, 0.1422, 0.846], ["O", 0.4392, 0.9511, 0.6877], ["O", 0.6006, 0.3619, 0.5383], ["O", 0.4961, 0.3765, 0.6007], ["O", 0.3264, 0.8423, 0.6335], ["Al", 0.3003, 0.6652, 0.5375], ["Al", 0.3671, 0.4109, 0.5609], ["Al", 0.3504, 0.1359, 0.9374], ["O", 0.6949, 0.1791, 0.7334], ["O", 0.7674, 0.2455, 0.9546], ["O", 0.9708, 0.3517, 0.8279], ["O", 0.9859, 0.1194, 0.7759], ["O", 0.913, 0.4132, 0.6141], ["O", 0.3332, 0.3131, 0.5215], ["O", 0.4763, 0.1891, 0.4813], ["Al", 0.9856, 0.1946, 0.8182], ["Al", 0.3992, 0.4898, 0.6326], ["P", 0.9227, 0.4266, 0.8623], ["O", 0.7824, 0.6573, 0.6355], ["P", 0.774, 0.9612, 0.5155], ["Al", 0.2889, 0.7575, 0.8498], ["O", 0.4321, 0.9854, 0.832], ["O", 0.7022, 0.2134, 0.4372], ["P", 0.3988, 0.3043, 0.4817], ["Al", 0.8938, 0.8978, 0.9357], ["O", 0.2186, 0.6309, 0.4968], ["P", 0.7045, 0.772, 0.8799], ["Al", 0.6061, 0.2365, 0.7728], ["Al", 0.8511, 0.2722, 0.6196], ["O", 0.4852, 0.6232, 0.626], ["Al", 0.4451, 0.7711, 0.6053], ["Al", 0.492, 0.4911, 0.7857], ["O", 0.068, 0.8806, 0.757], ["O", 0.6111, 0.5359, 0.8185], ["O", 0.8728, 0.3692, 0.4108], ["Al", 0.1006, 0.7764, 0.7182], ["O", 0.4792, 0.1363, 0.7766], ["O", 0.8112, 0.8987, 0.7628], ["P", 0.3093, 0.4907, 0.8526], ["Al", 0.8889, 0.7643, 0.6531], ["O", 0.9375, 0.8004, 0.9713], ["O", 0.8227, 0.8063, 0.8992], ["Al", 0.7617, 0.6057, 0.8118], ["Al", 0.8557, 0.3601, 0.9373], ["O", 0.7885, 0.6439, 0.7652], ["O", 0.576, 0.2749, 0.6795], ["O", 0.8207, 0.0278, 0.5519], ["O", 0.2934, 0.9983, 0.9625], ["O", 0.0381, 0.5196, 0.44], ["O", 0.2966, 0.8162, 0.895], ["O", 0.7303, 0.7623, 0.834], ["Al", 0.5401, 0.4227, 0.7018], ["O", 0.4793, 0.4177, 0.474], ["O", 0.7661, 0.9844, 0.9568], ["O", 0.6012, 0.862, 0.888], ["Al", 0.2386, 0.2261, 0.864], ["O", 0.3907, 0.7741, 0.5594], ["O", 0.4489, 0.7079, 0.8369], ["O", 0.229, 0.6039, 0.8499], ["O", 0.1509, 0.6799, 0.5669], ["O", 0.2126, 0.8778, 0.6949], ["O", 0.2296, 0.4557, 0.9546], ["P", 0.3852, 0.0897, 0.8061], ["Al", 0.14, 0.3676, 0.9242], ["O", 0.8043, 0.2271, 0.6702], ["P", 0.0306, 0.7256, 0.5806], ["O", 0.2829, 0.4583, 0.6004], ["O", 0.1316, 0.1336, 0.991], ["O", 0.0057, 0.8616, 0.5704], ["O", 0.5992, 0.6029, 0.4081], ["O", 0.6087, 0.1017, 0.9875], ["Al", 0.6882, 0.1246, 0.9391], ["O", 0.7501, 0.7671, 0.4381], ["O", 0.8583, 0.9116, 0.6336], ["O", 0.954, 0.8981, 0.414], ["O", 0.9979, 0.9917, 0.9148], ["O", 0.014, 0.707, 0.6245], ["O", 0.9125, 0.6456, 0.5632], ["Al", 0.5922, 0.9087, 0.6746], ["O", 0.4631, 0.8015, 0.9616], ["O", 0.4253, 0.5431, 0.5377], ["O", 0.675, 0.0549, 0.6723], ["O", 0.6266, 0.6318, 0.9848], ["O", 0.94, 0.7554, 0.7018], ["O", 0.6931, 0.2536, 0.8133], ["Al", 0.9455, 0.9926, 0.75], ["O", 0.934, 0.02, 0.7019], ["O", 0.1123, 0.6333, 0.9881], ["O", 0.7002, 0.5795, 0.508], ["O", 0.6289, 0.5379, 0.6854], ["Al", 0.4361, 0.7541, 0.7867], ["O", 0.7034, 0.2675, 0.5974], ["O", 0.6494, 0.1217, 0.8901], ["O", 0.5437, 0.3791, 0.7527], ["O", 0.3635, 0.4477, 0.8137], ["P", 0.6809, 0.1893, 0.6898], ["O", 0.6914, 0.7922, 0.694], ["P", 0.339, 0.854, 0.6774], ["O", 0.5628, 0.8332, 0.7726], ["O", 0.9505, 0.7146, 0.4831], ["O", 0.4451, 0.2397, 0.9609], ["Al", 0.9113, 0.9795, 0.5896], ["O", 0.9202, 0.1234, 0.6164], ["O", 0.1099, 0.152, 0.8494], ["Al", 0.8003, 0.7612, 0.7322], ["Al", 0.6887, 0.8868, 0.7966], ["Al", 0.1016, 0.6454, 0.4644], ["Al", 0.839, 0.5466, 0.6027], ["O", 0.4192, 0.5047, 0.8808], ["Al", 0.6049, 0.1136, 0.4624], ["Al", 0.5351, 0.5962, 0.861], ["O", 0.7531, 0.8248, 0.5258], ["O", 0.2321, 0.2209, 0.9151], ["Al", 0.8631, 0.053, 0.6609], ["O", 0.6652, 0.0058, 0.8289], ["O", 0.3628, 0.1973, 0.8349], ["Al", 0.6268, 0.667, 0.655], ["O", 0.6904, 0.4973, 0.5887], ["O", 0.8701, 0.5453, 0.8449], ["O", 0.8713, 0.965, 0.4834], ["O", 0.8129, 0.4937, 0.9603], ["O", 0.4077, 0.4108, 0.4007], ["O", 0.1793, 0.6402, 0.7222], ["Al", 0.1707, 0.9189, 0.7944], ["O", 0.4364, 0.0293, 0.909], ["O", 0.1011, 0.9068, 0.8392], ["Al", 0.3738, 0.8879, 0.9307], ["O", 0.2841, 0.803, 0.7986], ["O", 0.824, 0.3553, 0.8855], ["O", 0.0099, 0.3075, 0.9549], ["O", 0.5788, 0.8245, 0.6316], ["O", 0.5504, 0.0057, 0.4311], ["O", 0.1645, 0.7354, 0.427], ["O", 0.2679, 0.0497, 0.7856], ["O", 0.8908, 0.1037, 0.8494], ["O", 0.0214, 0.4478, 0.8943], ["P", 0.6278, 0.3743, 0.5814], ["Al", 0.0267, 0.0162, 0.8672], ["Al", 0.8202, 0.6785, 0.5151], ["O", 0.6568, 0.6437, 0.8904], ["Al", 0.33, 0.6037, 0.7155], ["O", 0.3881, 0.4731, 0.6857], ["O", 0.3617, 0.8745, 0.4073], ["O", 0.6602, 0.0295, 0.5024], ["Al", 0.5465, 0.0039, 0.8695], ["O", 0.2958, 0.2872, 0.4496], ["O", 0.2266, 0.3867, 0.8679], ["O", 0.396, 0.7339, 0.6936]]}, "definitions": "The barrier for holes is the channel's valence edge less the insulator's, and that for electrons is the insulator's conduction edge less the channel's. By our own rule, the glass's valence edge passes over one filled level for every 20 anions, which in oxides usually puts it 0.2 to 0.7 eV under the highest, and with nitrogen can put it further. Its conduction edge passes over up to as many empty levels that are spread over fewer than ten atoms.", "run_times": ["r²SCAN and HSE06 on the channel's crystal in our DFT code (8 atoms): 26 s on 16 vCPUs (Intel Xeon).", "melt, quench and vibrations of the glass with PET-MAD, 6 runs (119 atoms): 1,137 to 1,260 s each on 4 vCPUs (Intel Xeon).", "r²SCAN relaxation of the glass in our DFT code, 6 runs (119 atoms): 108 to 383 s each on 16 vCPUs (AMD EPYC, Intel Xeon).", "levels of the glass in our DFT code, once with HSE06 and twice with dielectric-dependent PBE0, 6 runs (119 atoms): 293 to 445 s each on 16 vCPUs (AMD EPYC).", "melt and quench of the insulator on the channel with PET-MAD, 10 runs (239 atoms): 562 to 1,714 s each on 16 vCPUs (AMD EPYC, Intel Xeon).", "r²SCAN relaxation of the stack in our DFT code, 10 runs (239 atoms): 91 to 303 s each on 16 vCPUs (AMD EPYC, Intel Xeon)."]}